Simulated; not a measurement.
{"formula": "Sr3Au4", "space_group": "Immm", "property": "optical response and colour of a metal", "method": {"name": "r²SCAN", "program": "dft", "known_error": "In our tests on 21 metals, its reflectance near 633 nm missed the measured one by 4 percentage points in the median, but by 19 to 28 in copper, TiN and AuAl₂, and in an earlier test by 38 in VN."}, "notes": ["The spectrum is that of independent particles, without local fields or spin–orbit coupling. The free electrons' damping isn't calculated, but taken as 0.1 eV. The transitions between bands are smeared by 0.1 eV, and their lifetimes, which would smooth peaks and dips, are left out.", "A reflectance is a flat surface's at normal incidence, and the colour is that of its mirror reflection in daylight. They and ε are means over polarisations. The film is free-standing and has that mean ε, and the sunlight is AM1.5G. The sphere is far smaller than the wavelength, and a value for a range is a mean over photon energy. The dip is the lowest clear local minimum from 390 to 750 nm, and its place is only rough.", "r²SCAN puts the filled d bands of Au too high, so any transitions from them begin too low, in a true metal by some tenths of an eV.", "The lowest plasmon is taken as the first energy at which ε₁ rises through zero with an ε₂ under 2, or under 5 if that zero is sharp. The strongest peak of energy loss can lie far higher."], "structure": {"cell": {"a": 4.189, "b": 4.578, "c": 20.483}, "sites": [["Sr", "2a", 0, 0, 0], ["Sr", "4j", 0.5, 0, 0.3153], ["Au", "4i", 0, 0, 0.4331], ["Au", "4j", 0.5, 0, 0.1515]], "relaxed_in": "r²SCAN", "starting_structure": "a guess, made by putting other elements into another crystal's structure, and relaxing or resizing it with learned potentials"}, "values": {"unscreened_plasma_energy_of_free_electrons_eV": 4.04, "least_unscreened_plasma_energy_over_polarisations_eV": 3.74, "polarisation_of_plasmon_and_onset": "along b", "lowest_plasmon_eV": 7.72, "interband_onset_eV": null, "reflectance_percent": {"450 nm": 49, "550 nm": 43, "633 nm": 44, "650 nm": 45}, "permittivity_at_633_nm": {"ε1": -1.5, "ε2": 13}, "dip_in_reflectance": {"wavelength_nm": 550, "reflectance_percent": 42}, "interband_ε2": {"0.5 eV": 29, "0.75 eV": 15, "1 eV": 12, "1.25 eV": 14, "1.5 eV": 13, "2 eV": 12, "3 eV": 5.6, "5 eV": 4.5}, "plasmonic_quality_−ε1/ε2_at_633_nm": 0.12, "colour_CIELAB": {"L*": 73, "a*": 1, "b*": -5, "C*": 5}, "sunlight_absorbed_by_an_opaque_piece_percent": 48, "daylight_through_a_10_nm_film_percent": 36, "width_of_hyperbolic_range_eV": 0.0, "absorption_of_a_small_sphere_in_water_um2_per_um3": {"400 to 700 nm": 25, "700 to 1350 nm": 11}, "mean_interband_ε2_from_800_to_2500_nm": 15}, "ground_state": {"method": "r²SCAN", "program": "dft", "energy_above_hull_meV_per_atom": 0, "magnetic_order": "none"}, "notes_on_the_results": {"notes": ["The free electrons' plasma energy is 4.04 eV (3.7 along a, 4.6 along b and 3.8 along c). The plasmon is given for light polarised along b, where the crystal conducts best. That polarisation's ε₁ first rises through zero at 1.58 eV, but with an ε₂ of 14 that is too damped to count as a plasmon. The lowest zero that is sharp, or has little loss, is the plasmon at 7.72 eV. By axis, the lowest plasmons are: none under 8 eV (a zero at 1.88 eV is too damped) along a, 7.72 eV (a zero at 1.58 eV is too damped) along b and 7.87 eV (a zero at 1.12 eV is too damped) along c.", "Up to 8 eV, the mean ε₂ of the transitions between bands has a local peak of 5.6 at 4.2 eV. For light polarised along b, the ε₂ of the transitions between bands is already over 1 at 0.3 eV, the lowest energy that is looked at, so no onset is given. A clear window, in which it stays under 1 just above the plasmon, is looked for only where the plasmon lies under 5 eV.", "At 633 nm, by axis, ε is 0.85 + 4.7i along a, 0.00 + 13i along b and −5.4 + 20i along c. Depending on the polarisation, it reflects 26% along a, 47% along b and 59% along c, a contrast of 33 points.", "Between 0.5 and 5 eV, a small sphere of it in water absorbs with its most prominent peak at 3.18 eV, where its cross-section for each volume is 65 μm² per μm³ and ε is −3.0 + 2.6i for the polarisation that absorbs most. The sphere's plasmon needs ε₁ near −3.5 and a small ε₂.", "From 1.13 eV to 5.99 eV, ε₁ is negative for one polarisation and positive for another, and that is the widest of several such stretches. But to count as hyperbolic it has to be larger in size than ε₂ in both, and no such range is 0.05 eV wide. Within that stretch it comes nearest at 2.56 eV, where ε is 3.9 + 5.6i along a, −4.0 + 10i along b and −12 + 9.6i along c."]}, "run_times": {"this_property": ["r²SCAN single point with independent-particle optics (7 atoms, 392 k-points, 196-point k-mesh for the optics, 123 bands, k·p interpolation between the k-points): 76 s on 4 vCPUs (AMD EPYC)."]}}